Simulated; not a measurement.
{"formula": "CrMnFe6", "space_group": "R-3m", "property": "magnetic moments under pressure", "method": {"name": "r²SCAN, from cells of slightly less and more volume with the shape and atoms relaxed, at 0 K", "program": "dft", "known_error": "In our tests of r²SCAN on three strongly magnetic metals, the net moment's fall with pressure was within 12% of the measured one in two of them, but three times too small in YFe₂, and in 29 crystals whose d ln m/d ln V was 1 or more, another meta-GGA found no magnetic order in half, and typically differed by a factor of two in the rest."}, "notes": ["The remaining notes are on the crystal's structure and ground state.", "r²SCAN puts the magnetic metals Cr, Fe and Co too low in energy beside many of their compounds, so one that has been made can seem unstable, most of all where that element is among its competing phases.", "r²SCAN can give a metal moments that are too large, or that the real one lacks, and can choose the wrong order."], "caution": "Some of these results are doubtful; see the notes after them.", "values": {"log_moment_slope_with_log_volume": 0.99, "hydrostatic_bulk_modulus_GPa": 127}, "structure": {"cell": {"a": 4.099, "c": 19.961}, "sites": [["Cr", "3a", 0, 0, 0], ["Mn", "3b", 0, 0, 0.5], ["Fe", "6c", 0, 0, 0.1239], ["Fe", "6c", 0, 0, 0.2485], ["Fe", "6c", 0, 0, 0.3746]], "relaxed_in": "r²SCAN", "starting_structure": "a calculated one from the Alexandria database"}, "ground_state": {"method": "r²SCAN", "program": "dft", "energy_above_hull_meV_per_atom": 97, "magnetic_order": "ferrimagnetic"}, "notes_on_the_results": {"notes": ["With 2% less and more volume (steps of 0.02 in ln V), and the shape and atoms relaxed, in the same magnetic order, the pressure changes by +2.61 and −2.47 GPa, which is a bulk modulus of 127 GPa. Each 1% of volume changes a by 0.32% and c by 0.35%.", "The integral of the spin density's size, which is 2.94 μB per atom, changes by −2.07% when squeezed and by +1.89% when stretched, so d ln m/d ln V is 0.99. The net moment changes by −0.278 and +0.245 μB per formula unit.", "Its elastic constants give a hydrostatic bulk modulus of 121 GPa instead, so the modulus and any slopes are rough."]}, "run_times": {"this_property": ["r²SCAN relaxation in a fixed cell, 7 runs (8 atoms, 864 k-points, spin-polarised): from 11 s (2 steps) to 27 s (3 steps) on 16 vCPUs, summing to 2.3 min."]}}